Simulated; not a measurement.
{"formula": "RuPdIn2", "space_group": "P4/mmm", "property": "optical response and colour of a metal", "method": {"name": "r²SCAN", "program": "dft", "known_error": "In our tests on 21 metals, its reflectance near 633 nm missed the measured one by 4 percentage points in the median, but by 19 to 28 in copper, TiN and AuAl₂, and in an earlier test by 38 in VN."}, "notes": ["The spectrum is that of independent particles, without local fields or spin–orbit coupling. The free electrons' damping isn't calculated, but taken as 0.1 eV. The transitions between bands are smeared by 0.1 eV, and their lifetimes, which would smooth peaks and dips, are left out.", "A reflectance is a flat surface's at normal incidence, and the colour is that of its mirror reflection in daylight. They and ε are means over polarisations. The film is free-standing and has that mean ε, and the sunlight is AM1.5G. The sphere is far smaller than the wavelength, and a value for a range is a mean over photon energy.", "The lowest plasmon is taken as the first energy at which ε₁ rises through zero with an ε₂ under 2, or under 5 if that zero is sharp. The strongest peak of energy loss can lie far higher. Over 8 eV ε₁ often grazes zero, so the plasmon can be many eV wide, and another zero could have counted. Its energy hasn't been tested against measurement."], "structure": {"cell": {"a": 3.262, "c": 6.338}, "sites": [["Ru", "1a", 0, 0, 0], ["Pd", "1b", 0, 0, 0.5], ["In", "2h", 0.5, 0.5, 0.242]], "relaxed_in": "r²SCAN", "starting_structure": "a calculated one from the Alexandria database"}, "values": {"unscreened_plasma_energy_of_free_electrons_eV": 4.97, "least_unscreened_plasma_energy_over_polarisations_eV": 4.16, "polarisation_of_plasmon_and_onset": "across c", "lowest_plasmon_eV": 13.61, "interband_onset_eV": null, "reflectance_percent": {"450 nm": 44, "550 nm": 45, "633 nm": 47, "650 nm": 48}, "permittivity_at_633_nm": {"ε1": 0.06, "ε2": 13}, "interband_ε2": {"0.5 eV": 12, "0.75 eV": 11, "1 eV": 17, "1.25 eV": 24, "1.5 eV": 23, "2 eV": 12, "3 eV": 9.6, "5 eV": 8.1}, "colour_CIELAB": {"L*": 73, "a*": 1, "b*": 2, "C*": 2}, "sunlight_absorbed_by_an_opaque_piece_percent": 47, "daylight_through_a_10_nm_film_percent": 35, "width_of_hyperbolic_range_eV": 0.0, "absorption_of_a_small_sphere_in_water_um2_per_um3": {"400 to 700 nm": 19, "700 to 1350 nm": 6.7}, "mean_interband_ε2_from_800_to_2500_nm": 17}, "ground_state": {"method": "r²SCAN", "program": "dft", "energy_above_hull_meV_per_atom": 68, "magnetic_order": "none"}, "notes_on_the_results": {"notes": ["The free electrons' plasma energy is 4.97 eV (5.3 across c and 4.2 along c). The plasmon is given for light polarised across c, where the crystal conducts best. That polarisation's ε₁ first rises through zero at 0.96 eV, but with an ε₂ of 18 that is too damped to count as a plasmon. The lowest zero that is sharp, or has little loss, is the plasmon at 13.61 eV.", "Up to 8 eV, the mean ε₂ of the transitions between bands has local peaks of 25 at 1.4 eV and 9.9 at 5.8 eV. For light polarised across c, the ε₂ of the transitions between bands is already over 1 at 0.3 eV, the lowest energy that is looked at, so no onset is given. A clear window, in which it stays under 1 just above the plasmon, is looked for only where the plasmon lies under 5 eV.", "At 633 nm, by axis, ε is −2.8 + 14i across c and 5.8 + 11i along c. Depending on the polarisation, it reflects 52% across c and 38% along c, a contrast of 14 points.", "The absorption of a small sphere of it in water has no strong, clear peak between 0.5 and 5 eV. The sphere's plasmon needs ε₁ near −3.5 and a small ε₂.", "From 1.36 eV to 2.83 eV, ε₁ is negative for one polarisation and positive for another, and that is the widest of several such stretches. But to count as hyperbolic it has to be larger in size than ε₂ in both, and no such range is 0.05 eV wide. Within that stretch it comes nearest at 1.79 eV, where ε is −5.5 + 16i across c and 3.6 + 11i along c."]}, "run_times": {"this_property": ["r²SCAN single point with independent-particle optics (4 atoms, 968 k-points, 484-point k-mesh for the optics, 62 bands, k·p interpolation between the k-points): 55 s on 4 vCPUs (Intel Xeon)."]}}